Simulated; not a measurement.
{"formula": "KCoF3", "space_group": "Pm-3m", "property": "electric field gradients and quadrupole couplings", "method": {"name": "r²SCAN+U (U = 2.3 eV on Co)", "program": "dft", "known_error": "In our tests on 74 crystals, none a known magnet or with a U, 83 quadrupole couplings lay typically 10% from the measured ones, but small ones can be far off, and in four salts with nearly degenerate d orbitals Fe's Mössbauer splittings were mostly 1.6 to 3 times too large."}, "notes": ["The gradients are for atoms at rest. Vzz is the tensor's principal value of largest size. A coupling is the size of eQVzz/h, for the isotope's tabulated quadrupole moment Q (Stone, IAEA, INDC(NDS)-0833, 2021).", "The gradients are those of the magnetic state, whose order, uneven filling of the orbitals or slight distortion can give a site a gradient or an asymmetry that the structure's symmetry forbids. Where it makes a site's atoms differ, the largest is given. An NQR line leaves out the hyperfine field of that order, which would split it.", "The remaining notes are on the crystal's structure and ground state.", "In our tests on five chlorides and bromides, the gap in r²SCAN with a U was up to 1.5 eV too narrow. We have tested no fluoride, whose gap may be several eV too narrow.", "r²SCAN+U can choose the wrong magnetic order, or give one to a crystal that really has none."], "caution": "The crystal's structure or ground state is in some doubt; see the notes after the results.", "structure": {"cell": {"a": 4.064}, "sites": [["K", "1a", 0, 0, 0], ["Co", "1b", 0.5, 0.5, 0.5], ["F", "3c", 0, 0.5, 0.5]], "relaxed_in": "r²SCAN+U (U = 2.3 eV on Co)", "starting_structure": "a measured one from the Crystallography Open Database"}, "values": {"sites": {"K": {"Vzz_1e21_V_per_m2": 0.082, "asymmetry": 0.0, "isotope": "39K", "quadrupole_coupling_size_MHz": 0.12, "highest_NQR_line_MHz": 0.06}, "Co": {"Vzz_1e21_V_per_m2": 9.77, "asymmetry": 0.0, "isotope": "59Co", "quadrupole_coupling_size_MHz": 99.2, "highest_NQR_line_MHz": 21.3}, "F": {"Vzz_1e21_V_per_m2": 8.84, "asymmetry": 0.17, "Vzz_axis": "along ⟨100⟩ (towards a neighbouring Co)"}}}, "ground_state": {"method": "r²SCAN+U", "program": "dft", "energy_above_hull_meV_per_atom": 0, "magnetic_order": "antiferromagnetic"}, "notes_on_the_results": {"notes": ["By Löwdin's projections, F's p orbital along the axis of Vzz holds 1.85 electrons, and the two across it 1.96 each on average. These counts move charge from anions to cations, so they compare only between sites with like neighbours, and to about 0.03 electron. In our tests an imbalance of under 0.2 electron followed the gradient poorly.", "The remaining notes are on the crystal's structure and ground state.", "The electrons with a U may settle in several states, and this is the lowest that a search found in this cell."]}, "run_times": {"this_property": ["r²SCAN+U single point with electric field gradients (10 atoms, 7×7×7 k-mesh, spin-polarised): 25 s on 4 vCPUs (AMD EPYC).", "r²SCAN+U single point (10 atoms, 7×7×7 k-mesh, spin-polarised): 28 s on 4 vCPUs (AMD EPYC).", "Together these used 3.5 vCPU-minutes."]}}